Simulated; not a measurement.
{"formula": "Cs3Bi2NpS6", "space_group": "C2/m", "property": "magnetic ordering temperature, exchange couplings and magnons", "method": {"name": "r²SCAN+rVV10 fit to collinear orders' energies, with a classical Monte Carlo", "program": "The DFT code and UppASD 6.0.2", "known_error": "Our tests had too few crystals with such spins to give its error."}, "notes": ["These values belong to the calculated collinear order, which may well not be the real one, and another order would have others.", "The couplings are from the energies of collinear orders, with the relaxed crystal held. 10 runs were made, in cells of up to 24 atoms. The k-meshes have 12 to 18 points.", "The Curie–Weiss temperature is much rougher than an ordering temperature, and can have the wrong sign where couplings compete.", "With the same couplings, quantum spins S would have mean-field and Curie–Weiss temperatures (S + 1)/S times as large as these classical ones.", "The remaining notes are on the crystal's structure and ground state.", "A partly filled 5f shell has several states in r²SCAN, and a calculation can end in one that is up to 0.1 eV per atom above the lowest, with another gap and another ranking of the magnetic orders.", "The ground state's moments on neptunium are the spins alone, without the orbital moments that spin–orbit coupling brings. The real moments on neptunium, and their order, may be quite different, or they may vanish.", "r²SCAN puts the filled 5f levels of neptunium too high and the empty ones too low, so the real gap may be much wider than r²SCAN's.", "The ground state's two gaps alone don't show whether spin–orbit coupling has inverted the bands.", "With spin–orbit coupling a gap in r²SCAN+rVV10 is usually too narrow, unless the bands are inverted, so it needn't be nearer the real one than the gap without.", "r²SCAN+rVV10 can choose the wrong magnetic order, or give one to a crystal that really has none."], "caution": "Some of these results are doubtful; see the notes after them.", "values": {"neel_temperature_K": null}, "structure": {"cell": {"a": 7.223, "b": 12.509, "c": 8.389, "beta": 106.67}, "sites": [["Cs", "2a", 0, 0, 0], ["Cs", "4g", 0, 0.3324, 0], ["Bi", "4h", 0, 0.1665, 0.5], ["Np", "2d", 0, 0.5, 0.5], ["S", "4i", 0.2316, 0, 0.6902], ["S", "8j", 0.2292, 0.3342, 0.6899]], "relaxed_in": "r²SCAN+rVV10", "starting_structure": "a calculated one from the Alexandria database"}, "ground_state": {"method": "r²SCAN+rVV10", "program": "dft", "energy_above_hull_meV_per_atom": 0, "magnetic_order": "antiferromagnetic"}, "notes_on_the_results": {"notes": ["The fit is too poor for any of the figures below to be given as a value. Such a misfit comes from couplings of more than two spins, from orbitals that are filled differently in different orders, or from longer couplings than could be fitted.", "They are fitted to E = −Σ J e·e over pairs of unit vectors, so a positive J favours parallel spins. There are 4 couplings, out to 9.4 Å, which take in those of longer bonds. Of the couplings, 3 are too small to tell from none, and taken as none. The fit misses the energies by 65 meV per spin, where those energies span 220 meV per spin. The spins are Np 4.0 μB, by the orders' net moments. Spin–orbit coupling is left out, and the functional describes the f moments of Np badly, so what follows may be far from the truth.", "The chief couplings in meV, each with the first atom's number of such neighbours and how their spins lie: Np–Np +36.9 (2 at 8.39 Å, opposed).", "All of one atom's couplings add up to: Np −73.9 meV. In such a sum each counts as positive where it favours this order. In the model, parallel spins lie 74 meV per spin below this order, with the structure held.", "Cooled in UppASD, the model ends in a spiral or canted state, 74 meV per spin below this order. In that state the Np–Np pairs at 8.39 Å that are opposed in this order have a mean cosine of +1.00. The gain is under twice what the fit misses its own energies by, so it doesn't show which state is really lower.", "In a classical Monte Carlo (UppASD) the cooled state orders at 9.1 K, against 286 K in mean field. That state isn't the collinear order that was calculated. Its couplings of over a twentieth of the strongest join the spins only into chains. The Monte Carlo's figure then rests on what little holds the order together, and on the shape of the sample that was simulated, so it isn't given as a value. Whether and where the real crystal orders would also depend on quantum fluctuations and on the anisotropy, which is left out. The Curie–Weiss temperature is +286 K for these classical spins."]}, "run_times": {"this_property": ["r²SCAN+rVV10 single point, 10 runs (24 atoms, spin-polarised): from 42 s to 1.9 min (both of those: 18 k-points) on 16 vCPUs (Intel Xeon), summing to 13 min.", "UppASD, classical Heisenberg Monte Carlo temperature scan with the model's ground state (2 spins and 2 couplings per cell, supercells of some thousands of spins): 1.7 min on 16 vCPUs (AMD EPYC).", "Together these used 3.9 vCPU-hours."]}}